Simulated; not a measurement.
{"formula": "Sr5Al2Si2N8", "space_group": "Pbcn", "property": "refractive index and optical absorption", "method": {"name": "r²SCAN by independent particles, moved to HSE06's gap, without excitons, local fields, phonons or spin–orbit coupling", "program": "dft", "known_error": "In our tests on 54 crystals with direct gaps over 1.2 eV, it missed the refractive index measured below the gap by 3% on average, while Abbe numbers were about a quarter too high, and absorption near the edge was often only half the measured."}, "notes": ["The onsets share the error of HSE06's gap. In our tests on 150 semiconductors to which it gave 1 to 4 eV, HSE06 missed the measured gap by 0.3 eV on average, and was up to about 1 eV too narrow in ionic ones.", "The remaining notes are on the crystal's structure and ground state.", "The gap in r²SCAN is typically 20 to 30% too narrow, by our tests."], "values": {"refractive_index_at_long_wavelengths": 2.15, "electronic_permittivity": 4.6, "refractive_index_at_589_nm": 2.21, "refractive_index_at_589_nm_by_polarisation": {"along a": 2.2, "along b": 2.25, "along c": 2.19}, "birefringence_at_long_wavelengths": 0.04, "birefringence_at_589_nm": 0.054, "abbe_number": 23, "onset_of_direct_absorption_at_1_per_μm_eV": 3.87, "onset_above_band_gap_eV": 0.16, "onset_of_direct_absorption_at_10_per_μm_eV": 4.41, "direct_absorption_at_589_nm_per_μm": 0, "efficiency_of_an_ideal_solar_cell_0.5_μm_thick_by_direct_absorption_percent": 0.3}, "structure": {"cell": {"a": 9.58, "b": 6.367, "c": 16.011}, "sites": [["Sr", "4c", 0, 0.1472, 0.25], ["Sr", "8d", 0.1448, 0.1295, 0.5773], ["Sr", "8d", 0.1948, 0.1702, 0.8985], ["Al", "8d", 0.1452, 0.4248, 0.7391], ["Si", "8d", 0.0058, 0.4081, 0.4304], ["N", "8d", 0.0127, 0.442, 0.8368], ["N", "8d", 0.0428, 0.1508, 0.4137], ["N", "8d", 0.134, 0.4839, 0.0038], ["N", "8d", 0.2339, 0.1606, 0.7364]], "relaxed_in": "r²SCAN", "starting_structure": "a guess, made by putting other elements into another crystal's structure, and relaxing or resizing it with learned potentials"}, "ground_state": {"method": "r²SCAN", "program": "dft", "energy_above_hull_meV_per_atom": 0, "magnetic_order": "none"}, "notes_on_the_results": {"notes": ["Every transition is moved up by 0.71 eV, which makes the least direct gap 3.72 eV, as in HSE06. That is also its band gap.", "The transition across r²SCAN's least direct gap, at Γ, is weak: its Kane energy 2|p|²/m is 0.37 eV, as a mean over polarisations (0.00 along a, 1.1 along b and 0.00 along c). The first transition at that point whose mean Kane energy is 1 eV or more lies 0.55 eV higher.", "Some polarisation reaches 1 per μm at 3.74 eV, and at 4.03 eV all of them do, a spread of 0.29 eV. By axis, it is first reached at 4.03 eV along a, 3.74 eV along b and 3.97 eV along c.", "Up to 11 eV, the mean ε₂, smoothed by 0.1 eV, has a peak of 5.6 at 7.8 eV."]}, "run_times": {"this_property": ["HSE06 single point with band energies (68 atoms, 6 k-points, bands at 6 k-points): 57 s on 32 vCPUs (AMD EPYC).", "r²SCAN single point with independent-particle optics (68 atoms, 24 k-points, 12-point k-mesh for the optics, 514 bands, k·p interpolation between the k-points): 1.9 min on 16 vCPUs (AMD EPYC).", "r²SCAN single point with independent-particle optics (68 atoms, 24 k-points, 1 k-point for the optics, 207 empty bands): 55 s on 16 vCPUs (AMD EPYC).", "Together these used 76 vCPU-minutes."]}}